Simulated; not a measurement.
{"material": "amorphous Y₀.₆Al₀.₄O₁.₅ on SiGe", "family": "amorphous insulators on silicon, germanium and other cubic channels", "design": {"channel": "SiGe", "host": "Y", "guest": "Al", "share": 0.4, "nitrogen": 0}, "what": "one cell of amorphous Y₀.₆Al₀.₄O₁.₅", "formula": "Al17Y25O63", "method": "Quenched from the melt with the learned potential PET-MAD, which also gave the vibrations, and relaxed with its cell in r²SCAN (our DFT code). The gap with vibrations is from one snapshot, so its difference from the gap at rest is noisy. A gap is at Γ. It passes over one filled level for every 20 anions, and up to as many empty ones that are spread over fewer than ten atoms. The optical permittivity is from r²SCAN in VASP.", "check_against_measurements": {"summary": "This method failed its check, against internal photoemission from one group on 12 channels and photoemission from seven groups on silicon. Between channels, a change in the insulator's conduction edge over the channel's valence edge was 0.68 eV off (root mean square), where 0.5 was allowed and predicting no change gives 0.70. A change of insulator was 0.69 eV off for electrons, against 0.64, and 0.87 for holes, against 0.92. Without silica, both were about twice as far off as predicting no change. Against internal photoemission, the conduction edges of insulators other than silica lay 0.5 eV too low on silicon, on average, and 0.5 eV too high on germanium. Barriers for holes were 0.7 eV too high on average, and Al₂O₃'s and HfO₂'s on silicon 0.9 to 2.3 eV too high. Nine of the alloy channels weren't compared, SiGe among them. The channel's gap, which the barrier for electrons subtracts, is unchecked, as are the density, the permittivity and the bonds.", "properties": {}}, "caveats": ["By our own rule, a cell is partly crystallised if its cations' strongest Bragg peak is over half a perfect crystal's. Glassy ones have 0.15 to 0.4 of it, and some lie between.", "The hybrid's gaps of these glasses can miss those of real films by about 2 eV either way. Silica's is 9.9 eV against a measured 8.9 (Afanas'ev and Stesmans, 2000)."], "quench_ps": 13.8, "partly_crystallised": false, "density_g_cm3": 4.198, "optical_permittivity_zz": 3.276, "gap_ev": {"r2scan": 4.194, "hse06": 5.218, "dielectric_dependent_pbe0": 6.466, "dielectric_dependent_pbe0_with_vibrations": 5.87}, "cations": {"Al": {"anions_around": 4.176, "median_bond_angstrom": 1.769}, "Y": {"anions_around": 6.24, "median_bond_angstrom": 2.292}}, "largest_force_left_ev_angstrom": 0.047, "structure_from_learned_potential": {"lattice_angstrom": [[11.344, 0.0, 0.0], [0.0, 11.344, 0.0], [0.0, 0.0, 11.344]], "sites_fractional": [["O", 0.1555, 0.1978, 0.6316], ["Al", 0.0684, 0.8397, 0.7479], ["Y", 0.7701, 0.9261, 0.2426], ["Y", 0.9867, 0.5747, 0.6535], ["Al", 0.2957, 0.6807, 0.6984], ["O", 0.6823, 0.6264, 0.0079], ["O", 0.4434, 0.4541, 0.0572], ["Al", 0.374, 0.3806, 0.1741], ["O", 0.1118, 0.988, 0.7211], ["O", 0.3342, 0.9141, 0.132], ["Y", 0.6085, 0.248, 0.4402], ["O", 0.3958, 0.2315, 0.1239], ["O", 0.5978, 0.0461, 0.5687], ["Al", 0.2344, 0.453, 0.8154], ["O", 0.2962, 0.7084, 0.0159], ["O", 0.7905, 0.4949, 0.6696], ["O", 0.8015, 0.7255, 0.201], ["O", 0.5117, 0.5497, 0.5722], ["O", 0.5447, 0.2392, 0.7693], ["Y", 0.1741, 0.7665, 0.157], ["O", 0.3046, 0.9615, 0.8946], ["O", 0.0981, 0.9544, 0.1612], ["Al", 0.8394, 0.3453, 0.6376], ["O", 0.5699, 0.4709, 0.8423], ["O", 0.5022, 0.785, 0.4518], ["O", 0.3991, 0.0679, 0.3235], ["O", 0.8902, 0.09, 0.2074], ["Y", 0.9302, 0.5937, 0.278], ["O", 0.0692, 0.7134, 0.3132], ["O", 0.5784, 0.1199, 0.0123], ["O", 0.6326, 0.2955, 0.2327], ["Y", 0.4153, 0.6089, 0.4156], ["Y", 0.082, 0.3331, 0.0512], ["Y", 0.3016, 0.1538, 0.4704], ["O", 0.3954, 0.801, 0.7019], ["O", 0.7514, 0.2455, 0.5644], ["O", 0.8109, 0.92, 0.0543], ["O", 0.924, 0.2183, 0.0121], ["Y", 0.471, 0.6097, 0.9497], ["O", 0.1476, 0.4523, 0.6873], ["Al", 0.3908, 0.9379, 0.7697], ["Y", 0.4462, 0.8769, 0.2948], ["O", 0.3012, 0.7479, 0.3157], ["O", 0.8635, 0.937, 0.641], ["O", 0.8586, 0.3131, 0.7868], ["O", 0.8848, 0.903, 0.4065], ["Y", 0.7908, 0.0619, 0.5161], ["Al", 0.6034, 0.4493, 0.2788], ["O", 0.9272, 0.6072, 0.8426], ["Y", 0.0249, 0.0375, 0.3295], ["Y", 0.4666, 0.405, 0.6919], ["Al", 0.5128, 0.1194, 0.6784], ["O", 0.1423, 0.4763, 0.9351], ["O", 0.9694, 0.389, 0.5667], ["Y", 0.2279, 0.1365, 0.8108], ["Y", 0.5741, 0.8545, 0.6148], ["O", 0.3136, 0.3192, 0.823], ["Al", 0.6888, 0.627, 0.1636], ["O", 0.152, 0.1555, 0.9927], ["O", 0.9239, 0.4544, 0.0256], ["Y", 0.8183, 0.3136, 0.1565], ["Y", 0.6289, 0.9474, 0.9565], ["O", 0.4959, 0.8085, 0.9491], ["O", 0.1634, 0.7217, 0.7666], ["O", 0.1699, 0.9862, 0.4772], ["Y", 0.52, 0.2935, 0.9537], ["Al", 0.3563, 0.8485, 0.9943], ["O", 0.9689, 0.8743, 0.8653], ["O", 0.7529, 0.4916, 0.2103], ["Al", 0.8156, 0.2186, 0.898], ["O", 0.811, 0.0694, 0.8615], ["O", 0.5683, 0.6112, 0.2598], ["Y", 0.2593, 0.0892, 0.1456], ["Al", 0.0827, 0.0613, 0.589], ["Y", 0.699, 0.5799, 0.5266], ["Al", 0.1142, 0.3417, 0.5824], ["Al", 0.8762, 0.8024, 0.5292], ["Al", 0.1348, 0.3301, 0.308], ["O", 0.1937, 0.3435, 0.4498], ["O", 0.3472, 0.5578, 0.7845], ["O", 0.5902, 0.9266, 0.1758], ["Y", 0.551, 0.123, 0.1965], ["Al", 0.0175, 0.5629, 0.9623], ["O", 0.1614, 0.1747, 0.2929], ["O", 0.7361, 0.831, 0.836], ["Y", 0.1672, 0.7816, 0.4577], ["O", 0.4515, 0.2461, 0.5538], ["O", 0.6852, 0.0839, 0.3477], ["O", 0.5376, 0.9859, 0.7779], ["O", 0.2669, 0.6495, 0.548], ["Al", 0.8402, 0.9341, 0.7911], ["O", 0.8912, 0.6353, 0.4708], ["O", 0.7174, 0.3148, 0.9773], ["O", 0.6647, 0.4288, 0.4203], ["O", 0.7291, 0.7669, 0.5646], ["Y", 0.8461, 0.7493, 0.982], ["O", 0.974, 0.1203, 0.4995], ["O", 0.3583, 0.063, 0.6753], ["Y", 0.7623, 0.479, 0.8741], ["Y", 0.9674, 0.0322, 0.0314], ["O", 0.9955, 0.3747, 0.25], ["O", 0.0185, 0.6761, 0.0667], ["O", 0.219, 0.3882, 0.1893], ["O", 0.4444, 0.4224, 0.3075], ["O", 0.015, 0.7741, 0.6062]]}, "structure_after_r2scan": {"lattice_angstrom": [[11.453, 0.069, -0.358], [0.069, 11.231, -0.084], [-0.358, -0.084, 11.357]], "sites_fractional": [["O", 0.1286, 0.193, 0.6443], ["Al", 0.0729, 0.8423, 0.7447], ["Y", 0.7829, 0.8982, 0.2284], ["Y", 0.986, 0.5773, 0.6505], ["Al", 0.2925, 0.6766, 0.7067], ["O", 0.7156, 0.6358, 0.9739], ["O", 0.4093, 0.4396, 0.0459], ["Al", 0.3629, 0.3756, 0.1734], ["O", 0.1265, 0.9825, 0.7198], ["O", 0.3641, 0.9223, 0.1483], ["Y", 0.5798, 0.3189, 0.4523], ["O", 0.3846, 0.2212, 0.1409], ["O", 0.603, 0.0316, 0.5745], ["Al", 0.235, 0.4477, 0.8194], ["O", 0.3121, 0.7185, 0.0267], ["O", 0.7795, 0.5048, 0.6673], ["O", 0.8151, 0.7082, 0.1995], ["O", 0.5174, 0.489, 0.559], ["O", 0.5418, 0.2234, 0.7862], ["Y", 0.1783, 0.7594, 0.1565], ["O", 0.3217, 0.9621, 0.9007], ["O", 0.1016, 0.9467, 0.1656], ["Al", 0.8316, 0.3562, 0.6407], ["O", 0.5682, 0.4644, 0.864], ["O", 0.5237, 0.7322, 0.4711], ["O", 0.3894, 0.0573, 0.3518], ["O", 0.8769, 0.076, 0.2034], ["Y", 0.9273, 0.564, 0.2852], ["O", 0.0746, 0.686, 0.3056], ["O", 0.5926, 0.1073, 0.0437], ["O", 0.6021, 0.3175, 0.174], ["Y", 0.3964, 0.591, 0.4333], ["Y", 0.0732, 0.3365, 0.0582], ["Y", 0.2851, 0.1398, 0.4891], ["O", 0.3967, 0.7928, 0.7058], ["O", 0.7258, 0.2668, 0.5735], ["O", 0.8106, 0.9072, 0.0413], ["O", 0.9237, 0.2175, 0.0265], ["Y", 0.4715, 0.605, 0.9745], ["O", 0.139, 0.4525, 0.6916], ["Al", 0.3849, 0.9352, 0.766], ["Y", 0.4513, 0.8732, 0.3291], ["O", 0.3023, 0.7493, 0.3335], ["O", 0.8992, 0.0079, 0.6429], ["O", 0.865, 0.314, 0.7871], ["O", 0.893, 0.8985, 0.3963], ["Y", 0.7735, 0.0928, 0.4984], ["Al", 0.5982, 0.4631, 0.2363], ["O", 0.9351, 0.6061, 0.8281], ["Y", 0.0207, 0.0408, 0.3321], ["Y", 0.4629, 0.3891, 0.7145], ["Al", 0.5091, 0.1172, 0.6728], ["O", 0.1506, 0.4706, 0.9391], ["O", 0.9559, 0.3913, 0.5667], ["Y", 0.2229, 0.1323, 0.8175], ["Y", 0.5947, 0.8517, 0.6407], ["O", 0.3093, 0.3105, 0.816], ["Al", 0.7162, 0.6145, 0.1248], ["O", 0.1449, 0.1483, 0.9961], ["O", 0.937, 0.4691, 0.0165], ["Y", 0.7984, 0.2796, 0.1711], ["Y", 0.6396, 0.9586, 0.9391], ["O", 0.5189, 0.8134, 0.9716], ["O", 0.1613, 0.7182, 0.7662], ["O", 0.1447, 0.9808, 0.4848], ["Y", 0.5318, 0.2893, 0.9772], ["Al", 0.3795, 0.8561, 0.009], ["O", 0.9716, 0.8865, 0.852], ["O", 0.7651, 0.4778, 0.1841], ["Al", 0.8248, 0.2245, 0.8998], ["O", 0.8114, 0.0742, 0.8692], ["O", 0.5705, 0.6006, 0.1603], ["Y", 0.2553, 0.0814, 0.1564], ["Al", 0.0451, 0.0585, 0.597], ["Y", 0.6856, 0.5988, 0.5187], ["Al", 0.0991, 0.3368, 0.5891], ["Al", 0.8815, 0.7887, 0.5025], ["Al", 0.1321, 0.3234, 0.3169], ["O", 0.1841, 0.3382, 0.4645], ["O", 0.3462, 0.5522, 0.7897], ["O", 0.6091, 0.9366, 0.2628], ["Y", 0.543, 0.1219, 0.2209], ["Al", 0.0311, 0.5666, 0.9504], ["O", 0.1608, 0.1688, 0.2997], ["O", 0.7406, 0.8538, 0.794], ["Y", 0.158, 0.7773, 0.4549], ["O", 0.449, 0.2352, 0.5638], ["O", 0.6822, 0.1823, 0.3477], ["O", 0.5312, 0.982, 0.7754], ["O", 0.2606, 0.6437, 0.5543], ["Al", 0.8501, 0.9592, 0.7735], ["O", 0.8861, 0.631, 0.4645], ["O", 0.7255, 0.3108, 0.9747], ["O", 0.6679, 0.4731, 0.3802], ["O", 0.746, 0.7873, 0.5585], ["Y", 0.8624, 0.7528, 0.9449], ["O", 0.9606, 0.1383, 0.4791], ["O", 0.3525, 0.0592, 0.6707], ["Y", 0.7656, 0.4765, 0.8727], ["Y", 0.9671, 0.0289, 0.0328], ["O", 0.991, 0.3638, 0.2543], ["O", 0.0362, 0.6971, 0.0349], ["O", 0.2134, 0.3866, 0.2053], ["O", 0.4472, 0.4368, 0.2999], ["O", 0.0078, 0.7806, 0.6031]]}, "run_times": ["r²SCAN and HSE06 on the channel's crystal in our DFT code (8 atoms): 40 s on 16 vCPUs (AMD EPYC).", "melt, quench and vibrations of the glass with PET-MAD, 6 runs (105 atoms): 1,989 to 2,184 s each on 4 vCPUs (AMD EPYC).", "r²SCAN relaxation of the glass in our DFT code, 6 runs (105 atoms): 94 to 702 s each on 16 vCPUs (AMD EPYC, Intel Xeon).", "levels of the glass in our DFT code, once with HSE06 and twice with dielectric-dependent PBE0, 6 runs (105 atoms): 182 to 399 s each on 16 vCPUs (AMD EPYC, Intel Xeon).", "melt and quench of the insulator on the channel with PET-MAD, 10 runs (229 atoms): 606 to 3,458 s each on 16 vCPUs (AMD EPYC, Intel Xeon).", "r²SCAN relaxation of the stack in our DFT code, 10 runs (229 atoms): 136 to 400 s each on 16 vCPUs (AMD EPYC, Intel Xeon)."]}